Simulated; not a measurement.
{"subject": "Diffusion of one Si adatom on bare tetragonal W₂N(001), of the β-Mo₂N type", "series": ["Adatoms on bare tetragonal W₂N(001), of the β-Mo₂N type, in which the adatom changes", "Si adatoms on bare faces of compounds and semiconductors, in which the substrate changes"], "substrate": "The cell has W₆₄N₃₂ and one adatom, in 12.10 × 12.10 Å at 90°, and is 21.8 Å high. The slab was cut from the bulk crystal, with 4 atomic layers. The lowest 2 are held at the bulk's places. The best arrangements from annealing with the learned potential PET-MAD-S were at most 0.01 eV lower in DFT. Its lattice constants are r²SCAN+rVV10's. This ordered crystal is a model of the cubic phase, whose N atoms are disordered. So a structure in which the slab's atoms have moved far can count some of that gain as binding. The clean slab was relaxed in each semilocal method, also from one random shake, which found nothing lower by over 0.02 eV.", "method": {"rev-vdW-DF2": "Plane-wave PAW in the DFT code, with a cutoff of 510 eV (the middle of a smooth one), 3 × 3 k-points centred on Γ, Gaussian smearing of 0.15 eV extrapolated to zero, and a dipole correction. Sites and saddles were run without spin, unless a test of each found a lower magnetic state. Each site and saddle is converged to 0.03 eV/Å on DFT's own forces, and each saddle's DFT curvature along its path is negative or nearly zero, unless a doubt says otherwise. Forces had an SCF tolerance of 1e-6 eV an atom, which is looser than the default. Each energy had the default, and the program's search for lower electronic states. In a magnetic slab that search keeps the order of the slab's moments.", "r²SCAN+rVV10": "Converged in the same way in the same cell, with a cutoff of 510 eV. Its points began at rev-vdW-DF2's, and it had no search of its own for other sites or paths.", "RPBE": "Converged in the same way in the same cell, with a cutoff of 510 eV. Its points began at rev-vdW-DF2's, and it had no search of its own for other sites or paths.", "search": "The learned potential PET-MAD-S v1.6.0 and then PET-OMAD-S v1.0.0, corrected to this case's 18 rev-vdW-DF2 points, proposed the structures. From 9 unlike places it found 2 sites and traced 1 path between sites. Exchange with the surface's atoms isn't covered. Every energy here is DFT's, but which sites a saddle joins, and the stability of each point in other directions, rest on that corrected potential.", "left_out": "The energies have no zero-point or thermal part, and no spin–orbit coupling. The cell is neutral, and the surface has no defects but those named."}, "known_errors": ["Against 87 measured barriers on flat faces, mostly of metals, r²SCAN+rVV10's median error is 26% (0.08 eV), more often too high than too low, which misses our mark of 20%. Between cases that share an adatom or a substrate and differ by over 0.1 eV, it has the right order in 169 of 186 pairs, with a mean error of 47% of the mean difference. The measurements have errors too, and those of different laboratories sometimes differ severalfold. Only 9 of them aren't on metals (Ge(001), Si(001), TiO2(110), graphene), and there the median error is 31% (0.09 eV), or 26% in PBEsol.", "Against 26 measured adsorption energies of metal atoms, nearly all on metals, r²SCAN+rVV10's median error is 26% (0.53 eV; always guessing the measured median gives 15%), and it binds too strongly in 21. That misses our mark of 10%.", "A harder search from other starts, begun on another potential, was made for 19 random cases of this sort (4 slower ones, on the less symmetric faces above all, had not ended, and may do worse). It changed 1 of 18 barriers by over 0.03 eV (+0.12 eV), and 3 more had a value in only one of the searches. Rearranged structures are only met by chance, and it met one over 0.1 eV below the usual search's lowest in 4 of those cases. In one its lowest site was 0.1 eV (3%) lower.", "Thicker or wider slabs of this sort weren't tried with an adatom."], "meanings": "An adsorption energy is from the clean slab and the free atom, and is negative where the atom binds. A barrier for hopping is the highest saddle on the lowest route that was found from the adatom's lowest site to a copy of it, less that site's energy. A structure counts as rearranged, and not as a site, if an atom of the slab has left its place, or if the adatom lies over 2 Å below where it would touch the slab from above (by covalent radii).", "doubts": ["Some of these results are doubtful; see the notes after them."], "energies_eV": {"barrier for hopping, in the easiest direction": {"rev-vdW-DF2": 1.572, "r²SCAN+rVV10": 1.728, "RPBE": 1.576}, "adsorption energy": {"rev-vdW-DF2": -5.857, "r²SCAN+rVV10": -6.215, "RPBE": -5.332}}, "agreement_between_methods": ["The barrier for hopping spans 0.156 eV among these 3 methods, or 10% of their mean size.", "The adsorption energy spans 0.883 eV among these 3 methods, or 15% of their mean size.", "They agree on the sign of each energy that more than one of them gives."], "rates_per_second": {"about": "At 25, 100, 250 and 400 °C, for crossing one copy of that saddle from the site that its barrier counts from, by transition-state theory with no tunnelling or recrossing. Every method takes rev-vdW-DF2's prefactors, which treat the adatom alone, on a held slab, as a quantum harmonic oscillator. The prefactors haven't been checked against measurements, and an error of 0.1 eV in a barrier changes a rate 49-fold at 25 °C and 5.6-fold at 400 °C.", "hopping, in the easiest direction": {"prefactor": "7.0e12, 6.9e12, 6.8e12, 6.8e12 (from vibrations of 6.6, 8.1 and 8.6 THz at the site, and 7.3 and 9.3 THz across the saddle)", "rev-vdW-DF2": "1.9e-14, 4.0e-9, 4.9e-3, 1.1e1", "r²SCAN+rVV10": "4.3e-17, 3.2e-11, 1.5e-4, 7.8e-1", "RPBE": "1.6e-14, 3.6e-9, 4.5e-3, 1.1e1", "fastest_over_slowest": "4.3e2, 1.3e2, 32, 15"}}, "routes_in_rev-vdW-DF2": {"barrier for hopping, in the easiest direction": "Routes of this height span the whole plane. On the corrected potential one of them has 2 moves, of 3.0 and 3.0 Å, and advances by (-3.0, 3.0) Å."}, "sites_and_saddles_in_rev-vdW-DF2": {"lowest site": {"nearest_neighbours_A": "2 W at 2.55, 2 W at 2.61", "height_over_the_clean_slab's_outermost_atom_A": 1.26, "most_displaced_atom_of_the_slab": "N, by 0.09 Å", "adatom's_Bader_charge_e": -0.31, "adatom's_Hirshfeld_moment_muB": 0.0, "change_in_the_work_function_eV": 0.19, "atoms_around_the_adatom_A": "Si 0.00 0.00 0.00; W 1.46 -1.47 -1.49; W -1.47 1.46 -1.49; W 1.48 1.48 -1.57; W -1.48 -1.48 -1.57; W 0.00 0.00 -3.31; N 3.09 -0.01 -1.32; N -0.01 3.09 -1.32; N 0.00 -3.09 -1.32; N -3.09 0.00 -1.32; N 1.52 -1.52 -3.55; N -1.52 1.52 -3.55"}, "saddle of the hop": {"energy_over_the_lowest_site_eV": 1.572, "nearest_neighbours_A": "1 N at 2.29, 1 W at 2.48, 1 W at 2.49", "height_over_the_clean_slab's_outermost_atom_A": 1.65, "most_displaced_atom_of_the_slab": "W, by 0.15 Å", "adatom's_Bader_charge_e": 0.06, "adatom's_Hirshfeld_moment_muB": 0.0, "change_in_the_work_function_eV": 0.06, "adatom's_rough_share_of_the_motion_along_the_path": 0.95, "atoms_around_the_adatom_A": "Si 0.00 0.00 0.00; N -1.48 0.05 -1.74; W 0.13 -1.47 -1.98; W 0.22 1.64 -1.86; N 1.64 -3.01 -1.68; W -2.99 -1.54 -1.91; W -2.94 1.55 -2.00; N 1.66 3.13 -1.62; W 3.12 -1.46 -1.91; W 1.64 0.08 -3.67; W 3.14 1.55 -1.99; W -1.40 0.03 -3.88"}, "other site 1": {"energy_over_the_lowest_site_eV": 1.162, "nearest_neighbours_A": "1 N at 1.86, 2 W at 2.76, 2 W at 2.77", "height_over_the_clean_slab's_outermost_atom_A": 1.41, "most_displaced_atom_of_the_slab": "N, by 0.46 Å", "adatom's_Bader_charge_e": 0.2, "adatom's_Hirshfeld_moment_muB": 0.0, "change_in_the_work_function_eV": 0.02, "atoms_around_the_adatom_A": "Si 0.00 0.00 0.00; N 0.00 0.00 -1.86; W 1.58 1.58 -1.61; W -1.58 -1.58 -1.61; W 1.51 -1.51 -1.75; W -1.51 1.51 -1.75; W 0.00 0.00 -3.87"}}, "clean_surface": {"work_function_eV": {"rev-vdW-DF2": 4.22, "r²SCAN+rVV10": 3.87, "RPBE": 3.7}, "top_layer's_d_band_centre_from_the_Fermi_level_eV": {"rev-vdW-DF2": {"W": -0.22}}, "largest_Hirshfeld_moment_of_an_atom_muB": {"rev-vdW-DF2": 0.0, "r²SCAN+rVV10": 0.42, "RPBE": 0.0}}, "free_atom": {"moment_muB": {"rev-vdW-DF2": 2.0, "r²SCAN+rVV10": 2.0, "RPBE": 2.0}}, "notes_on_the_results": {"doubts": ["The clean slab is magnetic in r²SCAN+rVV10 (up to 0.42 μB on an atom), but not in rev-vdW-DF2 and RPBE. That magnetism may be an error of the functional, which its values then carry."]}, "run_times": ["r²SCAN+rVV10 relaxation of a clean slab (96 atoms): 4,241 s on 16 vCPUs (AMD EPYC).", "rev-vdW-DF2 relaxation of a clean slab, 2 runs (96 atoms): 83 to 609 s each on 16 vCPUs (AMD EPYC).", "search for sites and paths on the learned potential PET-MAD-S v1.6.0 (97 atoms): 113 s on 8 vCPUs (Intel Xeon).", "rev-vdW-DF2 single points that steer the search in the DFT code, 2 runs (97 atoms): 333 to 700 s each on 16 vCPUs (AMD EPYC, Intel Xeon).", "search for sites and paths on the learned potential PET-OMAD-S v1.0.0, corrected to the DFT points so far, 2 runs (97 atoms): 143 to 157 s each on 8 vCPUs (AMD EPYC, Intel Xeon).", "rev-vdW-DF2 points that settle a minimum, and its search for lower states, in the DFT code, 2 runs (97 atoms): 700 to 990 s each on 16 vCPUs (Intel Xeon, Intel Xeon 6975P-C).", "rev-vdW-DF2 points that settle a saddle, and its search for lower states, in the DFT code (97 atoms): 1,549 s on 16 vCPUs (AMD EPYC 9755).", "rev-vdW-DF2 single point of a clean slab, with the search for lower states, in the DFT code (96 atoms): 494 s on 16 vCPUs (AMD EPYC).", "rev-vdW-DF2 states of a free atom in the DFT code (1 atoms): 146 s on 8 vCPUs (AMD EPYC).", "rev-vdW-DF2 single points for the adatom's vibrations in the DFT code, 2 runs (97 atoms): 430 to 764 s each on 16 vCPUs (Intel Xeon, Intel Xeon 6975P-C).", "r²SCAN+rVV10 single point of a clean slab, with the search for lower states, in the DFT code (96 atoms): 2,862 s on 16 vCPUs (AMD EPYC).", "r²SCAN+rVV10 states of a free atom in the DFT code (1 atoms): 153 s on 8 vCPUs (AMD EPYC).", "r²SCAN+rVV10 points that settle a minimum, and its search for lower states, in the DFT code (97 atoms): 1,035 s on 32 vCPUs (AMD EPYC).", "r²SCAN+rVV10 points that settle a saddle, and its search for lower states, in the DFT code (97 atoms): 3,583 s on 32 vCPUs (AMD EPYC 9755).", "RPBE relaxation of a clean slab, 2 runs (96 atoms): 103 to 472 s each on 16 vCPUs (AMD EPYC).", "RPBE single point of a clean slab, with the search for lower states, in the DFT code (96 atoms): 574 s on 16 vCPUs (AMD EPYC).", "RPBE states of a free atom in the DFT code (1 atoms): 94 s on 8 vCPUs (AMD EPYC 9755).", "RPBE points that settle a minimum, and its search for lower states, in the DFT code (97 atoms): 961 s on 16 vCPUs (Intel Xeon).", "RPBE points that settle a saddle, and its search for lower states, in the DFT code (97 atoms): 1,559 s on 16 vCPUs (Intel Xeon)."]}